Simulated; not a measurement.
{"formula": "BaCl2", "space_group": "Fm-3m", "property": "lattice thermal conductivity", "of": {"temperature_K": 600}, "method": {"name": "the phonons' Boltzmann equation with three-phonon, four-phonon and isotope scattering, and wave-like tunnelling between branches, on forces from r²SCAN+rVV10", "program": "The DFT code, phono3py 4.13 and FourPhonon 1.3, with our own scripts for the force constants", "known_error": "In our tests near 300 K, some in PBEsol, crystals that were too anharmonic for this method or had imaginary modes came out at 0.3 to 4 times the measured value."}, "notes": ["Wavevectors q are in the reciprocal axes of the conventional cell.", "The remaining notes are on the crystal's structure and ground state.", "A real form can lie above another if it is made at high pressure or temperature. DFT can also misrank two forms, as r²SCAN puts rutile above anatase, and hcp Co above bcc.", "The gap of a halide in r²SCAN+rVV10 is typically 25 to 35% too narrow, by our tests."], "caution": "Some of these results are doubtful; see the notes after them.", "structure": {"cell": {"a": 7.291}, "sites": [["Ba", "4a", 0, 0, 0], ["Cl", "8c", 0.25, 0.25, 0.25]], "relaxed_in": "r²SCAN+rVV10", "starting_structure": "a measured one from the Crystallography Open Database"}, "values": {"conductivity_W_per_m_K": null}, "ground_state": {"method": "r²SCAN+rVV10", "program": "dft", "energy_above_hull_meV_per_atom": 15, "magnetic_order": "none"}, "notes_on_the_results": {"notes": ["The conductivity isn't settled, since in displacements as large as thermal motion's at 600 K the cubic forces are 34.6% of the harmonic ones, and we trust force constants of the lattice at rest only up to 30%. Its phonons' widths are on average 6.0% of their frequencies. The fitted force constants give no imaginary phonon.", "The solution itself came to 1.85 W/(m K), as a mean over directions. That and the figures below may be far off, and count as no values. In our tests, crystals that were too anharmonic mostly came out at 0.4 to 0.9 times their measured conductivities, but CuI at 4 times. The force constants were fitted to the forces in 70 randomly displaced supercells, with Born charges found by perturbation theory with r²SCAN.", "The heat capacity is 1.27 MJ/(m³ K). In displacements as large as classical thermal motion's, the cubic forces are 35% of the harmonic ones. The strongest bonds set that figure, which says little of a loosely held atom. Over all the modes, most of which carry little heat, the phonons' widths are on average 6.0% of their frequencies. Four-phonon collisions make 19% of the scattering of those that carry the heat.", "Half of the heat is carried by phonons below 42 cm⁻¹, and nine tenths below 135, in a spectrum that reaches 210. Half is carried by free paths of over 13 nm, in modes that hold 1.6% of the heat capacity. Half is carried by phonons that are faster than 2.0 km/s, and half by those that live longer than 6.1 ps. These medians follow whichever modes still carry the heat, so more scattering can raise them.", "By frequency, in steps of 20 cm⁻¹ from zero, the shares of the heat are 23, 26, 17, 10, 5, 3, 7 and 6%, with 2% above 160. By branch, counted from the lowest at each wavevector, the first 6 carry 20, 31, 33, 3, 4 and 5%, and the other 3 together 3%.", "These are the 8 modes with the largest shares of the heat on this mesh of 4,913 wavevectors, each with its number of equivalent wavevectors, its frequency, speed and lifetime, and their joint share: branch 3 at q = (2/17, 0, 0), ×6, 22 cm⁻¹, 4.0 km/s, 62 ps, 5.0%; branch 2 at q = (1/17, 1/17, 1/17), ×8, 10 cm⁻¹, 2.1 km/s, 150 ps, 4.6%; branch 1 at q = (1/17, 1/17, 1/17), ×8, 10 cm⁻¹, 2.1 km/s, 150 ps, 4.6%; branch 3 at q = (1/17, 1/17, 1/17), ×8, 17 cm⁻¹, 3.7 km/s, 44 ps, 4.3%; branch 3 at q = (3/17, 1/17, 1/17), ×24, 34 cm⁻¹, 3.8 km/s, 15 ps, 3.4%; branch 3 at q = (2/17, 2/17, 0), ×12, 28 cm⁻¹, 3.7 km/s, 19 ps, 2.2%; branch 2 at q = (2/17, 2/17, 0), ×12, 17 cm⁻¹, 2.1 km/s, 55 ps, 2.1%; branch 2 at q = (3/17, 3/17, 1/17), ×24, 25 cm⁻¹, 1.9 km/s, 31 ps, 1.6%. The modes nearest Γ also stand for the longer waves that the mesh misses, so their shares, and those of the lowest frequencies, depend on the mesh. The four-phonon rates are sampled at random, so the lifetime and share of a mode that is scattered mostly that way can be far off.", "It would be 25% higher without four-phonon scattering, the same with one isotope of each element, and 2% lower by relaxation times, which treat every collision as resisting the flow. Tunnelling between modes gives 7% of it, or 0.12 W/(m K), which is left out of the shares of the heat above. Our own correction for the longest sound waves, which phono3py's mesh samples poorly, gives 9% of the conductivity. In grains of 100 nm, whose walls scatter every phonon, it is 1.38 W/(m K), or 75% as much. That includes 0.12 W/(m K) of tunnelling, which was calculated again with the walls' scattering added to the modes' widths. Of the heat in those grains, tunnelling aside, half is carried below 54 cm⁻¹ and nine tenths below 141, and the lowest three branches carry 78%. Tunnelling isn't calculated again for the mean values without four-phonon scattering and with one isotope of each element, but is held at 0.12 W/(m K).", "By the fitted force constants, the lowest optical mode at Γ is 135 cm⁻¹, with 66% of its kinetic energy on Cl and 34% on Ba; and the lowest mode of the waves that double the cell, at L, is 52 cm⁻¹, moving the atoms mostly across the wavevector, with 82% of its kinetic energy on Ba and 18% on Cl. A mode can be low because its atoms are heavy, so these shares needn't show which atom is held most loosely.", "At 600 K its phonons are strongly damped. Heat then also shifts their frequencies, which is left out, and can change the value by a third or more.", "A separate calculation of its harmonic spectrum, by frozen waves, found no imaginary mode at its own wavevectors.", "The remaining notes are on the crystal's structure and ground state.", "The crystal lies 15 meV per atom above another structure of this formula, a measured one (COD 1528836) in space group Pnma."]}, "run_times": {"this_property": ["Drawing of randomly displaced supercells: 1 s on 4 vCPUs (AMD EPYC).", "r²SCAN+rVV10 single point, 56 runs: from 10 s (18 atoms, 2×2×2 k-mesh) to 20 s (30 atoms, 6 k-points) on 4 vCPUs (AMD EPYC), summing to 14 min.", "r²SCAN+rVV10 single point, 18 runs: from 7 s (30 atoms, 2×2×2 k-mesh) to 10 s (27 atoms, 9 k-points) on 16 vCPUs (AMD EPYC), summing to 2.5 min.", "r²SCAN DFPT permittivity and Born charges with their ground state (3 atoms, 5×5×5 k-mesh, further k-points of its own for the field's response): 9 s on 4 vCPUs (AMD EPYC).", "phono3py and FourPhonon, phonon Boltzmann transport with three-phonon scattering and randomly sampled four-phonon processes, after a fit of force constants to given forces (3 atoms, 4,913 three-phonon q-points): 84 s on 16 vCPUs (AMD EPYC).", "Together these used 2.0 vCPU-hours."]}}